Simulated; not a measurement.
{"formula": "YPd3", "space_group": "Pm-3m", "property": "a structure, formation energy and energy above competing phases from up to four learned potentials", "method": {"name": "a look by learned potentials, starting from the crystal as relaxed in r²SCAN", "program": "UPET 0.3.1; MACE 0.3.16; ASE 3.30", "run_in": "the learned potential PET-MAD", "as_run": ["Learned potentials relaxed the crystal again, with its symmetry kept, so the structure and all values here come from their relaxations and not from DFT's. They give no moments and no gap. This is PET-MAD's structure."], "in_general": "Up to four learned potentials, and not DFT, relax the crystal, its elements and its likeliest competing phases: PET-MAD 1.6 and PET-OMATPES, which learned r²SCAN, and PET-OMat and MACE-MPA-0, which learned PBE. The first that suits it gives the values. None has dispersion or tells magnetic orders apart. For nine in ten dense, nonmagnetic crystals, volume was within 1% of r²SCAN's, and energy above competing phases within 25 meV per atom. ASE relaxes each structure, and our own scripts compare their energies. A gas is taken as a solid, with a fixed correction to r²SCAN's gas in the potentials that learned that functional."}, "notes": ["potential | learned from | space group | volume (Å³ per atom) | formation energy (eV per atom) | height above the lowest mixture (meV per atom)", "Fixed settings of the potentials' relaxations of a crystal and its competing phases, unless a run says otherwise: BFGS moves the atoms and the cell together, in steps of up to 0.15 Å, until the forces are under 0.003 eV/Å or ten energies in a row lie within 0.04 meV per atom. It stops after 300 steps, or fewer in a cell of over 20 atoms, and has then settled only if its energy moved by under 2 meV per atom in the last fifth of those steps."], "values": {"volume_in_a_learned_potential_at_its_own_relaxed_structure_in_Å³_per_atom": 17.17, "formation_energy_in_a_learned_potential_at_its_own_relaxed_structures_in_eV_per_atom": -0.918, "energy_above_competing_phases_in_a_learned_potential_at_its_own_relaxed_structures_in_meV_per_atom": -115}, "structure": {"cell": {"a": 4.095}, "sites": [["Y", "1a", 0, 0, 0], ["Pd", "3c", 0, 0.5, 0.5]], "relaxed_in": "r²SCAN", "starting_structure": "a measured one from the Crystallography Open Database"}, "notes_on_the_results": {"notes": ["Learned potentials relaxed the crystal again, with its symmetry kept, so the structure and all values here come from their relaxations and not from DFT's. They give no moments and no gap. This is PET-MAD's structure.", "Relaxed YPd₃: space group Pm-3m, 4 atoms in the primitive cell, 17.17 Å³ per atom, 9.87 g/cm³", "{\"group\": \"Pm-3m\", \"cell\": {\"a\": 4.095}, \"sites\": [[\"Y\", \"1a\", 0, 0, 0], [\"Pd\", \"3c\", 0, 0.5, 0.5]]}", "Neighbours: Y has 12 Pd at 2.90 Å [cuboctahedron]. Pd has 4 Y at 2.90 Å and 8 Pd at 2.90 Å [cuboctahedron].", "PET-MAD | r²SCAN | Pm-3m | 17.17 | −0.918 | −115", "PET-OMATPES | r²SCAN | Pm-3m | 17.23 | −0.893 | −109", "PET-OMat | PBE | Pm-3m | 17.56 | −0.868 | −98", "MACE-MPA-0 | PBE | Pm-3m | 18.10 | −0.854 | −100", "Each potential's energies are on its own scale. It relaxed the elements too, and the listed phases that were likeliest to compete: 4 compounds of other formulas. In PET-MAD the energy above these competing phases is −115 meV per atom, which is the height above the mixture.", "In PET-MAD, PET-OMATPES and PET-OMat, the lowest mixture is 50% Y₃Pd₇ (from Alexandria, space group C2/m) and 50% YPd₄ (from Alexandria, space group Imma), by atoms. In MACE-MPA-0, it is 50% Y₃Pd₇ (from Alexandria, space group Immm, relaxed from C2/m) and 50% YPd₄ (from Alexandria, space group Imma), by atoms.", "Relaxing the crystal took 0 steps in PET-MAD, 2 steps in PET-OMATPES, 3 steps in PET-OMat and 3 steps in MACE-MPA-0."]}, "run_times": {"this_calculation": ["The learned potentials MACE-MPA-0, PET-MAD, PET-OMat and PET-OMATPES, relaxation in each, 8 runs: from 19 s (4 atoms) to 28 s (10 atoms) on 4 vCPUs (AMD EPYC), summing to 3.1 min."]}}